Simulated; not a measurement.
{"series": "A free film of a compound in the phase polar orthorhombic (Pca2₁) with (111) faces, 5 layers of cations thick, at its crystal's own lattice, with 1 × (O²⁻ added on the polarisation's positive face and O²⁻ taken off on its negative one) in the cell", "what_changes": "the compound", "about": "These values are gathered from the members' own records, and the series may have further members that aren't given here. A pair of members is compared in the methods that have both. The methods disagree on it if two put it in opposite orders, each by more than any stated margin, and it's otherwise too close to tell if one is within that margin. Signs are counted likewise. A percentage is null where the mean size is within the margin. Agreement between methods doesn't show that they're right.", "quantities": [{"quantity": "the film's energy over the compound's usual crystal, in meV per cation", "methods_and_checks": ["Single points, in VASP unless another code is named, on r²SCAN+rVV10 structures that the learned potential PET-MAD searched, at 0 K with static nuclei. One-shot HSE06 is HSE06's energy and levels on r²SCAN+rVV10's orbitals, without self-consistency. It hasn't been checked against measurements. A search with twice the effort, from another seed, found a lower form, by over 0.02 J/m², in 3 of 34 films with an ending or moved ions that keep their phase. The largest gain was 0.09 J/m², or 8% of their mean surface energy. The records give the forms so found, but a film with no such start may have missed as much."], "members": [{"member": "HfO2", "note": "Its faces have over 11 μC/cm² of uncancelled charge. It seems to have split into two opposed polar domains, so no shift is given.", "r²SCAN+rVV10": 538.8, "r²SCAN": 490.6, "PBEsol": 459.0, "LDA": 509.4, "one-shot HSE06": 470.5}, {"member": "ZrO2", "note": "Its faces have over 11 μC/cm² of uncancelled charge. It seems to have split into two opposed polar domains, so no shift is given.", "r²SCAN+rVV10": 478.7, "r²SCAN": 433.6, "PBEsol": 417.2, "LDA": 467.2, "one-shot HSE06": 430.7}, {"member": "Hf0.5Zr0.5O2", "note": "Its faces have over 11 μC/cm² of uncancelled charge. It seems to have split into two opposed polar domains, so no shift is given.", "r²SCAN+rVV10": 507.8, "r²SCAN": 460.7, "PBEsol": 438.0, "LDA": 489.4, "one-shot HSE06": 450.9}], "agreement": {"margin": 3.0, "all methods": {"on_each_member's_sign": {"agree": 3, "disagree": 0}, "on_each_pair's_order": {"agree": 3, "disagree": 0}}, "r²SCAN against r²SCAN+rVV10": {"on_each_member's_sign": {"agree": 3, "disagree": 0}, "on_each_pair's_order": {"agree": 3, "disagree": 0}, "mean_difference": -46.8, "mean_absolute_difference_as_percent_of_the_mean_size": 9.2, "mean_absolute_difference_in_changes_between_members_as_percent_of_their_mean_size": 5.2}, "PBEsol against r²SCAN+rVV10": {"on_each_member's_sign": {"agree": 3, "disagree": 0}, "on_each_pair's_order": {"agree": 3, "disagree": 0}, "mean_difference": -70.4, "mean_absolute_difference_as_percent_of_the_mean_size": 13.8, "mean_absolute_difference_in_changes_between_members_as_percent_of_their_mean_size": 30.4}, "LDA against r²SCAN+rVV10": {"on_each_member's_sign": {"agree": 3, "disagree": 0}, "on_each_pair's_order": {"agree": 3, "disagree": 0}, "mean_difference": -19.8, "mean_absolute_difference_as_percent_of_the_mean_size": 3.9, "mean_absolute_difference_in_changes_between_members_as_percent_of_their_mean_size": 29.8}, "one-shot HSE06 against r²SCAN+rVV10": {"on_each_member's_sign": {"agree": 3, "disagree": 0}, "on_each_pair's_order": {"agree": 3, "disagree": 0}, "mean_difference": -57.7, "mean_absolute_difference_as_percent_of_the_mean_size": 11.4, "mean_absolute_difference_in_changes_between_members_as_percent_of_their_mean_size": 33.8}}}, {"quantity": "the film's gap, in eV", "methods_and_checks": ["Single points, in VASP unless another code is named, on r²SCAN+rVV10 structures that the learned potential PET-MAD searched, at 0 K with static nuclei. One-shot HSE06 is HSE06's energy and levels on r²SCAN+rVV10's orbitals, without self-consistency. The crystals' ionisation energies in HSE06, one-shot or self-consistent, against 9 from photoemission on oxides and GaN: 7% off on average (our mark is 10%), and 3 are too large in size; the changes between them are 71% off (mark 50%), and 24 of 27 go the right way. This missed our marks. A search with twice the effort, from another seed, found a lower form, by over 0.02 J/m², in 3 of 34 films with an ending or moved ions that keep their phase. The largest gain was 0.09 J/m², or 8% of their mean surface energy. The records give the forms so found, but a film with no such start may have missed as much. One-shot gaps are wider than self-consistent ones by 10% in TiO2, 32% in CeO2, and within 5% of them in our other compounds that had both."], "members": [{"member": "HfO2", "note": "Its faces have over 11 μC/cm² of uncancelled charge. It seems to have split into two opposed polar domains, so no shift is given.", "r²SCAN+rVV10": 3.94, "one-shot HSE06": 4.97}, {"member": "ZrO2", "note": "Its faces have over 11 μC/cm² of uncancelled charge. It seems to have split into two opposed polar domains, so no shift is given.", "r²SCAN+rVV10": 3.99, "one-shot HSE06": 5.12}, {"member": "Hf0.5Zr0.5O2", "note": "Its faces have over 11 μC/cm² of uncancelled charge. It seems to have split into two opposed polar domains, so no shift is given.", "r²SCAN+rVV10": 3.86, "one-shot HSE06": 5.03}], "agreement": {"margin": 0.05, "one-shot HSE06 against r²SCAN+rVV10": {"on_each_member's_sign": {"agree": 3, "disagree": 0}, "on_each_pair's_order": {"agree": 1, "disagree": 1, "too_close_to_tell": 1}, "mean_difference": 1.11, "mean_absolute_difference_as_percent_of_the_mean_size": 28.2, "mean_absolute_difference_in_changes_between_members_as_percent_of_their_mean_size": 107.7}}}, {"quantity": "the energy of the change from the bare film, in eV for each pair of charges", "methods_and_checks": ["Single points, in VASP unless another code is named, on r²SCAN+rVV10 structures that the learned potential PET-MAD searched, at 0 K with static nuclei. One-shot HSE06 is HSE06's energy and levels on r²SCAN+rVV10's orbitals, without self-consistency. It hasn't been checked against measurements. A search with twice the effort, from another seed, found a lower form, by over 0.02 J/m², in 3 of 34 films with an ending or moved ions that keep their phase. The largest gain was 0.09 J/m², or 8% of their mean surface energy. The records give the forms so found, but a film with no such start may have missed as much."], "members": [{"member": "HfO2", "note": "Its faces have over 11 μC/cm² of uncancelled charge. It seems to have split into two opposed polar domains, so no shift is given.", "r²SCAN+rVV10": -0.005, "r²SCAN": 0.158, "PBEsol": 0.007, "LDA": -0.141, "one-shot HSE06": 0.366}, {"member": "ZrO2", "note": "Its faces have over 11 μC/cm² of uncancelled charge. It seems to have split into two opposed polar domains, so no shift is given.", "r²SCAN+rVV10": -0.197, "r²SCAN": -0.031, "PBEsol": -0.077, "LDA": -0.219, "one-shot HSE06": 0.253}, {"member": "Hf0.5Zr0.5O2", "note": "Its faces have over 11 μC/cm² of uncancelled charge. It seems to have split into two opposed polar domains, so no shift is given.", "r²SCAN+rVV10": -0.036, "r²SCAN": 0.113, "PBEsol": 0.006, "LDA": -0.089, "one-shot HSE06": 0.356}], "agreement": {"margin": 0.03, "all methods": {"on_each_member's_sign": {"agree": 0, "disagree": 3}, "on_each_pair's_order": {"agree": 2, "disagree": 1}}, "r²SCAN against r²SCAN+rVV10": {"on_each_member's_sign": {"agree": 1, "disagree": 1, "too_close_to_tell": 1}, "on_each_pair's_order": {"agree": 3, "disagree": 0}, "mean_difference": 0.159, "mean_absolute_difference_as_percent_of_the_mean_size": 200.8, "mean_absolute_difference_in_changes_between_members_as_percent_of_their_mean_size": 8.9}, "PBEsol against r²SCAN+rVV10": {"on_each_member's_sign": {"agree": 1, "disagree": 0, "too_close_to_tell": 2}, "on_each_pair's_order": {"agree": 2, "disagree": 0, "too_close_to_tell": 1}, "mean_difference": 0.058, "mean_absolute_difference_as_percent_of_the_mean_size": 73.1, "mean_absolute_difference_in_changes_between_members_as_percent_of_their_mean_size": 56.3}, "LDA against r²SCAN+rVV10": {"on_each_member's_sign": {"agree": 2, "disagree": 0, "too_close_to_tell": 1}, "on_each_pair's_order": {"agree": 2, "disagree": 1}, "mean_difference": -0.0703, "mean_absolute_difference_as_percent_of_the_mean_size": 88.7, "mean_absolute_difference_in_changes_between_members_as_percent_of_their_mean_size": 59.4}, "one-shot HSE06 against r²SCAN+rVV10": {"on_each_member's_sign": {"agree": 0, "disagree": 2, "too_close_to_tell": 1}, "on_each_pair's_order": {"agree": 2, "disagree": 0, "too_close_to_tell": 1}, "mean_difference": 0.404, "mean_absolute_difference_as_percent_of_the_mean_size": 509.7, "mean_absolute_difference_in_changes_between_members_as_percent_of_their_mean_size": 41.1}}}, {"quantity": "the vacuum's level beside the polarisation's negative face, over that beside its positive one, in eV", "methods_and_checks": ["Single points, in VASP unless another code is named, on r²SCAN+rVV10 structures that the learned potential PET-MAD searched, at 0 K with static nuclei. One-shot HSE06 is HSE06's energy and levels on r²SCAN+rVV10's orbitals, without self-consistency. It hasn't been checked against measurements. A search with twice the effort, from another seed, found a lower form, by over 0.02 J/m², in 3 of 34 films with an ending or moved ions that keep their phase. The largest gain was 0.09 J/m², or 8% of their mean surface energy. The records give the forms so found, but a film with no such start may have missed as much."], "members": [{"member": "HfO2", "note": "Its faces have over 11 μC/cm² of uncancelled charge. It seems to have split into two opposed polar domains, so no shift is given.", "r²SCAN+rVV10": -0.42, "r²SCAN": -0.42, "PBEsol": -0.38, "LDA": -0.37}, {"member": "ZrO2", "note": "Its faces have over 11 μC/cm² of uncancelled charge. It seems to have split into two opposed polar domains, so no shift is given.", "r²SCAN+rVV10": -0.19, "r²SCAN": -0.19, "PBEsol": -0.17, "LDA": -0.17}, {"member": "Hf0.5Zr0.5O2", "note": "Its faces have over 11 μC/cm² of uncancelled charge. It seems to have split into two opposed polar domains, so no shift is given.", "r²SCAN+rVV10": -0.28, "r²SCAN": -0.28, "PBEsol": -0.25, "LDA": -0.25}], "agreement": {"margin": 0.05, "all methods": {"on_each_member's_sign": {"agree": 3, "disagree": 0}, "on_each_pair's_order": {"agree": 3, "disagree": 0}}, "r²SCAN against r²SCAN+rVV10": {"on_each_member's_sign": {"agree": 3, "disagree": 0}, "on_each_pair's_order": {"agree": 3, "disagree": 0}, "mean_difference": 0.0, "mean_absolute_difference_as_percent_of_the_mean_size": 0.0, "mean_absolute_difference_in_changes_between_members_as_percent_of_their_mean_size": 0.0}, "PBEsol against r²SCAN+rVV10": {"on_each_member's_sign": {"agree": 3, "disagree": 0}, "on_each_pair's_order": {"agree": 3, "disagree": 0}, "mean_difference": 0.03, "mean_absolute_difference_as_percent_of_the_mean_size": 10.1, "mean_absolute_difference_in_changes_between_members_as_percent_of_their_mean_size": 8.7}, "LDA against r²SCAN+rVV10": {"on_each_member's_sign": {"agree": 3, "disagree": 0}, "on_each_pair's_order": {"agree": 3, "disagree": 0}, "mean_difference": 0.0333, "mean_absolute_difference_as_percent_of_the_mean_size": 11.2, "mean_absolute_difference_in_changes_between_members_as_percent_of_their_mean_size": 13.0}}}]}